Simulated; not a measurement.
{"what": "The passage of one Se atom through graphene with a six-atom hole (one ring) whose 6 rim atoms are replaced by N.", "series": ["Non-metal atoms through graphene with a six-atom hole (one ring) whose 6 rim atoms are replaced by N (the atom changes)", "Se atoms through openings in graphene (the opening changes)"], "method": "Plane-wave PAW DFT in VASP 6.6.1, with Gaussian smearing of 0.05 eV, and a correction of the energy for the cell's dipole. Structures, and every value that names no other method, are from r²SCAN+rVV10 on a shifted 2×2 k-mesh, at its own lattice constant. Structures, paths and vibrations are on quicker settings (450 eV, coarser grids and softer datasets), and the values under energies are single points at 500 eV. At each minimum and top the next lower total moment was tried too. So was the next higher, if the free guest and the empty sheet have that much, if moments were opposed, or if the gap for turning a spin was under 1.2 eV. Where a low-lying state had two or more unpaired electrons on separate atoms, one start with those opposed was tried as well. The values of HSE06+D3(BJ), rev-vdW-DF2, RPBE+D3(0) are single points at those structures, from r²SCAN+rVV10's lowest spin state and any of another total within 0.4 eV, and not their own minima or saddles. D3 is added by the library dftd3, with no three-body term. Each value under energies includes the change that r²SCAN+rVV10 gave on a shifted 4×4 k-mesh. The periodic cell is neutral, with one guest, and the sheet free-standing, with no substrate or field. Spin is collinear, with no spin–orbit coupling. Energies are static, with no zero-point or thermal terms, except where they say so.", "search": "The learned potential PET-MAD-S 1.6 proposed the structures: it dropped the atom on up to ten spots of each face (or of one, where they're alike) and put it at 16 random places in the sheet, all within 3.4 Å of the defect's middle. The minima and tops given here were then relaxed in r²SCAN+rVV10, with every atom free and the cell fixed, by our own optimiser. A hop's images were roughly relaxed across it, each with a spring to its proposed place, and its saddle was then converged with no spring. A saddle's order was tested only in the guest's own vibrations. The atom was also dropped into the widest channel in r²SCAN+rVV10 itself, and straight over the potential's best landing if that lay within the sheet and no other drop had reached it. The path is the lowest over all those hops, which may be joined through copies by symmetry. Hops that looked far lower than the highest weren't climbed. No path was tried on which the atom stays behind in place of one of the sheet's, or carries one away, so a lower route may exist.", "lab_check": "This kind missed its only measured barrier: r²SCAN+rVV10 gives 4.2 eV for H through flat graphene, four times the 1.0 eV that one lab infers for it (Sun et al., arXiv:1912.09220), perhaps of another process. H's binding to graphene is within 3% of a value inferred from its lifetime on graphite, and Si's bond in graphene's vacancy within 4% of its imaged length. Six of seven observed sites or moments are right. The exception is H on h-BN, which is seen on B in a thin film, and here rests unbonded. Nothing is checked for the chalcogenides, or for a barrier at a defect.", "known_errors": "The search can miss a lower path or minimum. Two random cases that were searched again, harder and from another seed, gave the same within 1 meV, which is too few to say how often. The cell's size is still untested for atoms. The other functionals are at the main one's lattice constant, so part of their spread is strain. In graphene and h-BN, RPBE gains about 0.8 eV for each Å by which the sheet's bonds lengthen in all, which can be most of a low barrier, and rev-vdW-DF2 a third of that. ", "definitions": "A minimum counts if the guest has pulled none of the sheet's atoms from its place and lies within 4.2 Å of the defect's axis, or else only where no other was found. A landing is the lowest such one that an atom dropped from that side relaxed into, which can lie within the sheet, or any lower one on the paths at over 0.5 Å from the middle on that side, if the way from there has the same top. A barrier is the path's top over that landing, so it leaves out the energy to get away again afterwards. The binding energy is the free atom's and the empty sheet's, less that of the deepest minimum that counts, which needn't lie on the path. A height is over the sheet's middle plane, as that lies about the atom. ", "empty_sheet": {"cell": "C60N6", "lattice_constant_A": 2.456, "faces_are_alike": true, "widest_straight_channel_radius_to_the_nuclei_A": 2.84, "buckling_A": 0.0, "cell_moment_muB": 0, "about": "It was relaxed from the lowest form that an earlier search, in our DFT code, had found from starts near the plain cut. One whose atoms have hopped to other sites could be lower.", "largest_move_as_the_opening_relaxed_A": 0.07}, "free_atom_moment_muB": {"r²SCAN+rVV10": 2.0, "HSE06+D3(BJ)": 2.0, "rev-vdW-DF2": 2.0, "RPBE+D3(0)": 2.0}, "outcome": "From above the atom relaxes as far as it does from below, so no barrier was found on the way in. What holds it back is the depth of its minimum. In r²SCAN+rVV10 the opening holds the atom 1.6 eV more tightly than the perfect sheet's face does, so getting away costs more than passing.", "energies": {"barrier_from_above_eV": {"r²SCAN+rVV10": 0.0}, "binding_energy_eV": {"r²SCAN+rVV10": 1.75, "HSE06+D3(BJ)": 1.48, "rev-vdW-DF2": 2.16, "RPBE+D3(0)": 1.64}, "deepest_minimum_over_an_adatom_on_the_perfect_sheet_eV": {"r²SCAN+rVV10": -1.55, "HSE06+D3(BJ)": -1.26, "rev-vdW-DF2": -1.92, "RPBE+D3(0)": -1.42}}, "agreement": {"binding_energy": "The 4 functionals span 0.68 eV (39% of r²SCAN+rVV10's value), and agree on the sign."}, "with_tighter_settings": {"about": "r²SCAN+rVV10's energies over the free guest and the empty sheet, in eV, repeated at 600 eV with a finer grid and most metals' harder datasets, both without the finer k-mesh.", "landing_from_above": {"usual": -1.594, "tighter": -1.59}, "landing_from_below": {"usual": -1.594, "tighter": -1.59}, "deepest_minimum": {"usual": -1.717, "tighter": -1.713}}, "landing_from_above": {"height_A": 0.07, "nearest_neighbours_A": {"N": [1.92]}, "moment_in_the_guest's_paw_sphere_muB": 0.33, "guest_bader_charge_e": 0.63, "largest_move_of_a_sheet_atom_A": 0.1, "cell_moment_muB": {"r²SCAN+rVV10": 0.99, "HSE06+D3(BJ)": 1.0, "rev-vdW-DF2": 0.0, "RPBE+D3(0)": 0.88}}, "deepest_minimum": {"height_A": 0.0, "nearest_neighbours_A": {"N": [1.99, 1.99]}, "moment_in_the_guest's_paw_sphere_muB": 0.02, "guest_bader_charge_e": 0.87, "largest_move_of_a_sheet_atom_A": 0.09, "cell_moment_muB": {"r²SCAN+rVV10": 0.98, "HSE06+D3(BJ)": 0.0, "rev-vdW-DF2": 0.4, "RPBE+D3(0)": 0.68}, "about_the_moments": "On the finer k-mesh r²SCAN+rVV10 gives the cell 0.18 μB, so these moments come partly from the coarser one."}, "held_in_the_widest_channel": {"about": "In r²SCAN+rVV10 on the quicker settings, with the atom held at the height at which that is narrowest, and all else roughly relaxed on a spring. It needn't be a minimum or a saddle.", "over_the_free_atom_eV": -0.87}, "structures": {"about": "Cartesian positions in Å, from r²SCAN+rVV10, of the guest and then of 24 of the sheet's atoms about its way.", "cell": [[14.737, 0.0, 0.0], [-7.368, 12.762, 0.0], [0.0, 0.0, 14.0]], "empty": ["C -1.17 3.50 0.00", "N 0.00 2.84 0.00", "C 2.45 -2.76 0.00", "N 2.46 -1.42 0.00", "N 2.46 1.42 0.00", "C 3.62 0.74 0.00", "C 1.17 3.50 0.00", "C 2.45 2.76 0.00", "C 3.62 -0.74 0.00", "C -3.67 -3.53 0.00", "C -4.89 -1.41 0.00", "C -4.89 1.41 0.00", "C -3.62 0.74 0.00", "C -1.22 -4.94 0.00", "C -2.45 -2.76 0.00", "C -1.17 -3.50 0.00", "C -3.62 -0.74 0.00", "N -2.46 -1.42 0.00", "N -2.46 1.42 0.00", "C -3.67 3.53 0.00", "C -2.45 2.76 0.00", "C 1.22 -4.94 0.00", "N 0.00 -2.84 0.00", "C 1.17 -3.50 0.00"], "landing_from_above": ["Se -0.78 -0.44 0.06", "C -1.16 3.50 -0.03", "N 0.00 2.83 -0.03", "C 2.45 -2.76 0.00", "N 2.45 -1.41 0.00", "N 2.45 1.42 0.00", "C 3.62 0.74 0.00", "C 1.17 3.50 -0.01", "C 2.45 2.76 0.00", "C 3.61 -0.74 0.00", "C -3.66 -3.53 0.00", "C -4.88 -1.41 -0.03", "C -4.90 1.41 -0.01", "C -3.64 0.73 -0.04", "C -1.23 -4.95 0.01", "C -2.43 -2.80 0.02", "C -1.19 -3.52 0.02", "C -3.64 -0.70 -0.04", "N -2.44 -1.41 0.01", "N -2.47 1.41 -0.10", "C -3.66 3.52 0.02", "C -2.44 2.77 -0.03", "C 1.22 -4.93 0.03", "N -0.02 -2.85 0.01", "C 1.18 -3.49 0.01"], "deepest_minimum": ["Se -0.51 -0.88 0.00", "C -1.16 3.51 0.00", "N 0.01 2.84 0.00", "C 2.43 -2.75 0.00", "N 2.43 -1.40 0.00", "N 2.45 1.42 0.00", "C 3.62 0.75 0.00", "C 1.17 3.50 0.00", "C 2.45 2.76 0.00", "C 3.60 -0.72 0.00", "C -3.68 -3.56 0.00", "C -4.85 -1.41 0.00", "C -4.88 1.41 0.00", "C -3.60 0.73 0.00", "C -1.24 -4.97 0.00", "C -2.46 -2.85 0.00", "C -1.24 -3.55 0.00", "C -3.59 -0.71 0.00", "N -2.41 -1.47 0.00", "N -2.43 1.41 0.00", "C -3.65 3.53 0.00", "C -2.43 2.76 0.00", "C 1.21 -4.91 0.00", "N -0.07 -2.82 0.00", "C 1.18 -3.47 0.00"]}, "run_times": ["r²SCAN+rVV10 relaxations of the perfect sheet's unit in VASP, at eight lattice constants (2 atoms): 292 s on 8 vCPUs (AMD EPYC).", "r²SCAN+rVV10 relaxation in VASP, with any trials of other spin states, 8 runs (66 to 67 atoms): 354 to 13,376 s each on 16 vCPUs (AMD EPYC, Intel Xeon).", "a search for resting places and paths, by the learned potential PET-MAD-S 1.6 (67 atoms): 65 s on 8 vCPUs (Intel Xeon).", "r²SCAN+rVV10 relaxation of one image across its path, in VASP (67 atoms): 2,990 s on 16 vCPUs (Intel Xeon).", "single points in VASP, with any trials of other spin states, by r²SCAN+rVV10, rev-vdW-DF2, RPBE+D3(0), 3 runs (66 to 67 atoms): 1,938 to 15,809 s each on 16 vCPUs (AMD EPYC, Intel Xeon).", "single points in VASP, with any trials of other spin states, by r²SCAN+rVV10, HSE06+D3(BJ), 3 runs (66 to 67 atoms): 1,543 to 11,273 s each on 32 vCPUs (AMD EPYC, Intel Xeon).", "single points in VASP, with any trials of other spin states, by r²SCAN+rVV10, 4 runs (1 to 67 atoms): 562 to 2,819 s each on 32 vCPUs (AMD EPYC, Intel Xeon).", "single points in VASP, with any trials of other spin states, by r²SCAN+rVV10 (67 atoms): 5,358 s on 16 vCPUs (AMD EPYC).", "single points in VASP, with any trials of other spin states, by r²SCAN+rVV10, rev-vdW-DF2, RPBE+D3(0) (1 atoms): 511 s on 8 vCPUs (AMD EPYC).", "single points in VASP, with any trials of other spin states, by r²SCAN+rVV10, HSE06+D3(BJ) (1 atoms): 389 s on 8 vCPUs (AMD EPYC).", "single points in VASP, with any trials of other spin states, by r²SCAN+rVV10 (1 atoms): 141 s on 8 vCPUs (AMD EPYC)."]}